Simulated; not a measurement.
{"material": "amorphous Ti₃₇Si₃₃Nb₃₀ oxide", "nominal_atomic_percent": {"Nb": 9.52, "O": 68.25, "Si": 10.48, "Ti": 11.75}, "how_its_cells_were_made": "The learned potential PET-MAD-S 1.6 cooled 6 melts of about 102 atoms (starting temperature 3900 to 4200 K) at 86 to 92 K/ps, with its pressure corrected to DFT's, to 45% of their starting temperature, and then to 300 K in a few ps. VASP, in r²SCAN+rVV10 without spin, then relaxed each glass's atoms and volume at 0 K. Springs kept the hot anions from pairing. So fast a quench leaves more disorder than a real glass has, and the composition may really crystallise or unmix.", "cell": "Number 4 of 6. One cell's values scatter about the glass's.", "atoms_in_the_cell": {"Nb": 10, "O": 71, "Si": 11, "Ti": 12}, "structure": {"method": "A learned potential's quench, last relaxed in r²SCAN+rVV10 by our DFT code.", "cubic_cell_side_angstrom": 11.309, "positions_angstrom": {"Nb": [[3.66, 3.95, 7.77], [5.49, 10.52, 0.2], [5.81, 6.03, 5.7], [9.4, 2.26, 8.7], [3.09, 0.52, 6.27], [5.76, 0.14, 3.78], [8.24, 8.77, 4.4], [7.71, 1.3, 0.63], [0.52, 0.76, 10.14], [1.1, 4.58, 3.54]], "O": [[6.11, 4.68, 3.98], [4.22, 0.01, 4.91], [0.22, 2.84, 2.49], [5.31, 8.68, 0.68], [1.85, 4.5, 7.63], [5.51, 4.01, 1.56], [10.13, 9.59, 1.53], [2.31, 3.98, 10.78], [1.45, 0.67, 5.48], [1.17, 3.27, 4.78], [8.95, 8.59, 6.15], [11.27, 6.39, 7.25], [5.3, 10.41, 9.67], [2.43, 8.58, 4.78], [1.5, 6.41, 9.41], [6.55, 9.89, 4.38], [4.85, 11.09, 2.13], [7.46, 10.56, 0.72], [1.74, 6.03, 4.56], [7.19, 6.95, 4.8], [10.12, 4.58, 0.77], [4.48, 4.57, 6.29], [4.06, 5.58, 8.79], [7.9, 5.36, 2.24], [8.07, 8.3, 10.64], [10.66, 8.62, 8.51], [8.3, 1.55, 10.14], [9.3, 5.72, 6.0], [9.54, 7.07, 1.12], [8.39, 3.69, 4.73], [2.58, 1.57, 2.88], [5.48, 7.14, 7.2], [3.57, 2.02, 0.61], [9.55, 0.83, 1.57], [8.48, 2.15, 7.13], [5.55, 6.56, 2.13], [6.91, 4.76, 6.82], [9.5, 4.06, 8.36], [7.97, 5.66, 10.88], [6.07, 6.95, 9.71], [2.73, 4.31, 2.54], [3.83, 8.22, 9.1], [1.16, 0.48, 0.65], [7.59, 8.42, 2.46], [10.82, 2.28, 10.8], [1.48, 10.18, 9.43], [9.51, 7.45, 3.85], [4.3, 3.0, 9.37], [10.59, 5.15, 3.45], [8.34, 2.95, 1.22], [2.36, 10.31, 2.71], [2.47, 6.98, 6.92], [7.11, 1.27, 2.79], [11.02, 1.36, 8.43], [6.54, 1.45, 5.21], [3.39, 7.96, 2.4], [2.26, 1.48, 9.69], [3.46, 10.55, 11.28], [3.35, 10.6, 7.65], [9.09, 10.36, 3.73], [5.93, 1.15, 0.18], [4.94, 2.33, 3.54], [8.48, 6.82, 8.51], [10.53, 10.64, 10.23], [4.25, 6.74, 4.88], [3.5, 2.17, 6.9], [0.43, 8.38, 11.0], [1.01, 6.13, 1.07], [0.02, 0.19, 3.27], [0.79, 8.25, 2.79], [3.69, 6.59, 0.2]], "Si": [[3.16, 2.62, 10.45], [2.25, 8.79, 3.18], [2.73, 7.08, 5.32], [1.42, 6.09, 7.82], [0.09, 9.34, 9.74], [4.47, 7.45, 1.33], [7.66, 6.94, 9.9], [8.88, 5.58, 0.9], [10.05, 10.9, 2.53], [4.83, 6.99, 8.7], [6.23, 5.17, 2.43]], "Ti": [[8.42, 8.9, 1.03], [1.06, 1.56, 3.82], [9.77, 7.44, 7.4], [10.26, 2.8, 1.17], [2.74, 0.22, 1.46], [3.48, 9.95, 9.35], [9.04, 5.73, 4.21], [2.16, 5.77, 10.99], [8.51, 4.08, 6.63], [6.86, 2.69, 4.05], [0.01, 7.67, 1.28], [4.02, 3.04, 2.2]]}}, "density": {"method": "The volume that VASP's r²SCAN+rVV10 gave after the learned potential's quench.", "known_error": "It was 4% from the measured density (root mean square) in 45 oxide glasses and dense films.", "g_per_cm3": 3.39}, "thermal_conductivity": {"method": "Calculated by the harmonic theory of Allen and Feldman, in r²SCAN+rVV10 without spin, by our plane-wave PAW DFT code. That relaxed the cell's atoms again at its volume, to 0.003 eV/Å, and found its force constants by perturbation theory, at 500 eV and Γ. They were interpolated to 4×4×4 wavevectors, with the long-ranged forces of the Born charges. A mode's diffusivity sums its couplings to the others by the heat flux, and we gave that sum's delta function a Gaussian's standard deviation of 1.2 meV, which is four spacings of the lower half of the modes. The modes have Bose–Einstein statistics, and the structure is frozen at every temperature. Anharmonicity, the long free paths of sound waves, any electrons' heat and a film's interfaces are left out.", "known_error": "It usually reads low, and it failed its check on films. For about 55 bulk oxide glasses at room temperature, it gave a median 0.8 of the measured value, and 0.65 to 1.1 for eight in ten. About a quarter of those were measured as diffusivities, which we multiplied by our own heat capacities. For 19 oxide and nitride films the median was 0.8 too, but that range was 0.5 to 1.6, and it predicted the changes between one laboratory's films no better than assuming none. In–Zn and In–Ga–Zn oxides read 0.45 to 0.75, and no oxide of Hf or Zr could be checked. Other temperatures are nearly unchecked, and the cold values can be much lower still, as Si₃N₄'s was at 100 K.", "at_300_k_w_per_m_k": 0.799, "along_x_y_and_z_at_300_k_w_per_m_k": [0.826, 0.803, 0.767], "by_temperature_w_per_m_k": {"100 K": 0.39, "150 K": 0.544, "200 K": 0.654, "250 K": 0.736, "300 K": 0.799, "400 K": 0.883, "500 K": 0.935, "600 K": 0.968}}, "dielectric_response": {"method": "Perturbation theory in r²SCAN+rVV10 by our DFT code, on a shifted 2×2×2 mesh, with the ions' part from the harmonic modes at Γ. One soft mode can dominate that part in a cell.", "known_error": "These weren't themselves checked against measurements. In 356 oxide cells both constants were a median 2% above those of a method in VASP, whose static constant erred by about 25% against measured oxides. That one was 1.6 to 1.8 times too high for five of nine films with much La or Zr, and only 0.4 to 0.6 of the four highest measured constants, those of Nb₂O₅, SrTa₂O₆, LaLuO₃ and a bismuth borate.", "electronic_dielectric_constant": 3.75, "static_dielectric_constant": 14.8, "mean_born_charges_e": {"Nb": 6.0, "O": -2.24, "Si": 3.96, "Ti": 4.63}}, "run_times": ["r²SCAN+rVV10 relaxation, perturbation theory with a field and Allen–Feldman sums in our DFT code (104 atoms): 603 s on 16 vCPUs (AMD EPYC)."]}